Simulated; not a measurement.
{"formula": "Sr2Pt4Ge3P", "space_group": "P-4m2", "property": "Bader charges", "method": {"name": "r²SCAN, with Bader's analysis of the density", "program": "our DFT code", "known_error": "In our tests on over 100 crystals, our DFT code's and VASP's mean charges of an element differed by 0.01 e in the median, and by about 0.3 e at most, in perchlorates, where our DFT code's match a calculation with all the electrons."}, "notes": ["Sites are numbered by element in the order of the structure's list, and are given only where an element's atoms differ by 0.05 e or more.", "A Bader charge is not an oxidation state: in a salt it's usually smaller, and in an alloy it also counts how the atoms share the space.", "Our own script averages the atoms' charges, and gives any maximum of the density on a bond between two like atoms of a non-metal or metalloid to those atoms.", "Electrons between the atoms, as in an electride, count as an atom's unless the density has a maximum there.", "The values leave out spin–orbit coupling."], "structure": {"cell": {"a": 4.445, "c": 9.824}, "sites": [["Sr", "2g", 0, 0.5, 0.258], ["Pt", "1a", 0, 0, 0], ["Pt", "1b", 0.5, 0.5, 0], ["Pt", "2g", 0, 0.5, 0.6134], ["Ge", "1c", 0.5, 0.5, 0.5], ["Ge", "2g", 0, 0.5, 0.8746], ["P", "1d", 0, 0, 0.5]], "relaxed_in": "r²SCAN", "starting_structure": "a calculated one from the Alexandria database"}, "values": {"mean_charges_e": {"Sr": 1.43, "Pt": -0.91, "Ge": 0.33, "P": -0.22}, "charges_of_unlike_sites_e": {"Pt1": -0.87, "Pt2": -0.87, "Pt3": -0.95}, "mean_basin_volumes_Å3": {"Sr": 17.4, "Pt": 23.3, "Ge": 16.3, "P": 17.2}}, "ground_state": {"method": "r²SCAN", "program": "our DFT code", "energy_above_hull_meV_per_atom": 45, "magnetic_order": "none"}, "run_times": {"this_property": ["Our DFT code, r²SCAN single point with Bader charges (10 atoms, 486 k-points): 46 s on 4 vCPUs (AMD EPYC)."]}}